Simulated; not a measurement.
{"formula": "Mg2V4O9", "space_group": "C2/c", "property": "magnetic moments under pressure", "method": {"name": "r²SCAN+U (U = 1 eV on V), from cells of slightly less and more volume with the shape and atoms relaxed, at 0 K", "program": "dft", "known_error": "In our tests of r²SCAN on three strongly magnetic metals, the net moment's fall with pressure was within 12% of the measured one in two of them, but three times too small in YFe₂, and in 29 crystals whose d ln m/d ln V was 1 or more, another meta-GGA found no magnetic order in half, and typically differed by a factor of two in the rest."}, "notes": ["The remaining notes are on the crystal's structure and ground state.", "r²SCAN+U can choose the wrong magnetic order, or give one to a crystal that really has none."], "caution": "Some of these results are doubtful; see the notes after them.", "structure": {"cell": {"a": 8.721, "b": 4.981, "c": 13.719, "beta": 90.66}, "sites": [["Mg", "8f", 0.0012, -0.0075, 0.3526], ["V", "8f", 0.1666, 0.4865, 0.0178], ["V", "8f", 0.1665, 0.5087, 0.8134], ["O", "4e", 0, 0.3135, 0.25], ["O", "8f", 0.0169, 0.3646, 0.9186], ["O", "8f", 0.1609, 0.1694, 0.7504], ["O", "8f", 0.1719, 0.2009, 0.4198], ["O", "8f", 0.1828, 0.1642, 0.0844]], "relaxed_in": "r²SCAN+U (U = 1 eV on V)", "starting_structure": "a calculated one from the Alexandria database"}, "values": {"log_moment_slope_with_log_volume": 0.31, "hydrostatic_bulk_modulus_GPa": 201}, "ground_state": {"method": "r²SCAN+U", "program": "dft", "energy_above_hull_meV_per_atom": 43, "magnetic_order": "ferromagnetic"}, "notes_on_the_results": {"notes": ["With 2% less and more volume (steps of 0.02 in ln V), and the shape and atoms relaxed, in the same magnetic order, the pressure changes by +4.21 and −3.84 GPa, which is a bulk modulus of 201 GPa. Each 1% of volume changes a by 0.34%, b by 0.28% and c by 0.38%, and the angles too.", "The integral of the spin density's size, which is 0.45 μB per atom, changes by −0.61% when squeezed and by +0.64% when stretched, so d ln m/d ln V is 0.31. The net moment doesn't change.", "Its elastic constants didn't settle whether the structure is mechanically stable, and these results are for it with its symmetry kept.", "The remaining notes are on the crystal's structure and ground state.", "The crystal comes out as a metal with its U, which suits insulators: a U favours moments, and an order of charges or orbitals that would open a gap can be missed."]}, "run_times": {"this_property": ["r²SCAN+U relaxation in a fixed cell, 7 runs (30 atoms, 300 k-points, spin-polarised): from 62 s (1 step) to 5.0 min (7 steps) on 16 vCPUs (AMD EPYC), summing to 21 min."]}}